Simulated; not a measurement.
{"property": "core-level binding energies and their shifts (XPS)", "surface": "bare Mo(110)", "step": "Further dissociation, on bare Mo(110): first MoO₂Cl₂ dissociates at its bond to Cl; and in this step the fragment gives Cl to the face", "notation": "A star marks what is bound to the surface.", "molecules": ["MoO₂Cl₂, dichlorodioxomolybdenum"], "series": ["Core levels after a step on several surfaces: first MoO₂Cl₂ dissociates at its bond to Cl; and in this step the fragment gives Cl to the face, changing the surface", "Core levels after a step on bare Mo(110): first a precursor of Mo dissociates at its bond to Cl; and in this step the fragment gives Cl to the face, changing the rest of the precursor", "Core levels after a step on bare Mo(110): MoO₂Cl₂ loses one Cl after another, the first as it arrives from the gas, changing the number of ligands already lost"], "slab": "The slab was cut from the bulk crystal, with 4 atomic layers. The lowest 2 are held at the bulk's places. Here its cell has 65 Mo, 2 O and 2 Cl in all, on 1.12 nm², which makes 0.89 of the added species per nm².", "definition": "A binding energy is the energy that takes one electron out of that atom's core shell, with the other electrons relaxed and the nuclei held, as in the main line of an X-ray photoelectron spectrum (XPS). It counts from the Fermi level. For a shift from a gas, the clean face's work function is added. A shift is this line less the other, so that a positive one is a higher binding energy. Its initial-state part is the change in the depth of the shell's Kohn–Sham level without a hole, and its final-state part is the rest, which is negative where the hole is better screened. Satellites, multiplets and vibrations are left out.", "method": "Plane-wave PAW DFT in VASP 6.6.1, in r²SCAN, RPBE and PBEsol, all on that one structure, with a cutoff of 450 eV, real-space projectors, Gaussian smearing of 0.15 eV, a Γ-centred 3×3 mesh, and the Coulomb kernel cut off across the vacuum. The PAW files are Mo_sv, O and Cl_GW. Each energy is the difference of two self-consistent total energies, with and without the hole (ΔSCF). The hole is spherical and has no spin, and the rest of the core is frozen. The runs have no spin. The electron goes to the Fermi level. Our own classical correction, for a charge and its mirror image with the calculated dipole, takes out the repulsion of the hole's periodic images. Charges are Bader's, from critic2, and count the hole's own. They're only a rough guide to a shift, since a hole makes its atom's basin swell, and the border between two atoms of one element moves easily. So a species' gain of Bader electrons overstates what the hole draws from the slab, most of all where its atom is bonded to the surface. A bond here is a distance within about 0.4 Å of the sum of two covalent radii.", "scale": "The calculation gives only differences, so each functional is made to match one measured line of each element, which no shift depends on: Mo 3d5/2 at 227.9 eV from the Fermi level in molybdenum (as given by the X-Ray Data Booklet); Cl 2p3/2 at 207.39 eV in HCl gas (as given by Beach, 1985); O 1s at 539.9 eV in H2O gas (as given by Ozaki et al., 2016).", "known_errors": "Our lab check was on faces of metals, clean and with atoms or small molecules. r²SCAN missed 19 measured shifts of the substrate's own top atoms by 0.07 eV on average, or 20% of their mean size (RPBE by 0.06 eV and PBEsol by 0.06 eV), and by 0.1 at most, and had the right sign in 15 of the 15 of 0.2 eV or more. It missed 34 binding energies by 0.20 eV on average, or 0.05% (RPBE by 0.26 eV and PBEsol by 0.27 eV), and by 0.7 at most. In a change of those from one species or surface to another it missed by 0.29 eV, or 23% of the changes' mean size. That met our own marks. It had no case like this one, with such a species on this sort of substrate, so these values' errors may be larger. A transition metal's own line in a compound is less sure: r²SCAN missed 6 measured shifts of Ti, Cr, Fe and Co between gases by 0.45 eV on average, or 18% (HSE06 by 0.30 eV). On the molecules by which we chose the PAW files, r²SCAN's shifts differed on average from those of all-electron PySCF, whose whole core relaxes, by 0.17 eV for Mo (3%; 4 molecules; 0.04 eV in the final-state part alone), 0.09 eV for Cl (3%; 7 molecules; 0.03 eV in the final-state part alone) and 0.03 eV for O (2%; 8 molecules; 0.05 eV in the final-state part alone). In tests on Al, Cu or Ru, a line moved by 0.02 eV on average and 0.07 at most with the holes twice as far apart, at the same coverage (6 holes, in PBEsol); by 0.01 eV on average and 0.02 at most with a finer k-mesh (6 holes, in PBEsol); by 0.04 eV on average and 0.14 at most with a cutoff of 600 eV and exact projectors (6 holes, in r²SCAN). At the top of a tall species the holes' distance moved one by 0.11 eV. No thicker slab of a metal was tested. No shift of a surface species from a free molecule was checked against measurements, and such a one also has the error of the face's vacuum level. The lines are for this coverage, and include the field of the species in the other cells. In three PBEsol tests outside metals, a quarter of the coverage moved a line by 0.14 to 0.37 eV, or 14 to 27% of the species' change to the vacuum level. A line also depends on its structure: bonds 0.02 Å shorter moved one molecule's Hf 4f by 0.22 eV.", "substrate": {"about": "Its own lines are of a hole in a supercell of 64 atoms of the bulk crystal, at the slab's calculated lattice. The scales' crystals have lattices of their own, so even a pure metal's line can differ a little from the one that sets its scale.", "binding_energy_eV": {"Mo 3d5/2": {"r²SCAN": 227.9, "RPBE": 227.9, "PBEsol": 227.9}}, "clean_face's_work_function_eV": {"r²SCAN": 4.63, "RPBE": 4.45, "PBEsol": 4.74}, "work_function_with_the_species_in_r²SCAN_eV": 4.14}, "lines": [{"line": "Mo 3d5/2", "atom": "Mo1", "which_is": "Mo in MoO2, bonded to 2 O, and to 4 Mo of the surface", "atoms_like_it_with_itself": 1, "bond_lengths_ang": {"O": [1.93, 2.03], "surface Mo": [2.5, 2.55, 2.67, 3.26]}, "height_over_the_clean_face's_outermost_heavy_atom_ang": 1.9, "binding_energy_eV": {"r²SCAN": 227.95, "RPBE": 227.89, "PBEsol": 227.9}, "shifts": [{"from": "the substrate's own line", "eV": {"r²SCAN": 0.05, "RPBE": 0.0, "PBEsol": 0.0}, "initial-state_part_in_r²SCAN_eV": 0.29, "final-state_part_in_r²SCAN_eV": -0.24}, {"from": "free MoO2Cl2's Mo bonded to 2 O and 2 Cl", "eV": {"r²SCAN": -7.03, "RPBE": -6.81, "PBEsol": -6.51}, "initial-state_part_in_r²SCAN_eV": -2.93, "final-state_part_in_r²SCAN_eV": -4.1}], "in_r²SCAN": {"bader_charge_without_and_with_the_hole_e": [0.76, 0.44], "species'_gain_of_bader_electrons_with_the_hole": 1.22, "correction_for_the_hole's_images_already_included_eV": 0.0}}, {"line": "Cl 2p3/2", "atom": "Cl2", "which_is": "Cl, bonded to 3 Mo of the surface", "atoms_like_it_with_itself": 2, "bond_lengths_ang": {"surface Mo": [2.51, 2.56, 2.57]}, "height_over_the_clean_face's_outermost_heavy_atom_ang": 1.9, "binding_energy_eV": {"r²SCAN": 199.41, "RPBE": 199.45, "PBEsol": 199.48}, "shifts": [{"from": "free MoO2Cl2's Cl bonded to Mo", "eV": {"r²SCAN": -2.5, "RPBE": -2.53, "PBEsol": -2.35}, "initial-state_part_in_r²SCAN_eV": 0.33, "final-state_part_in_r²SCAN_eV": -2.83}], "in_r²SCAN": {"bader_charge_without_and_with_the_hole_e": [-0.65, -0.12], "species'_gain_of_bader_electrons_with_the_hole": 0.51, "correction_for_the_hole's_images_already_included_eV": -0.01}}, {"line": "O 1s", "atom": "O3", "which_is": "O in MoO2, bonded to Mo, and to 3 Mo of the surface", "atoms_like_it_with_itself": 1, "bond_lengths_ang": {"Mo": [2.03], "surface Mo": [2.08, 2.18, 2.25]}, "height_over_the_clean_face's_outermost_heavy_atom_ang": 1.4, "binding_energy_eV": {"r²SCAN": 530.85, "RPBE": 530.91, "PBEsol": 531.14}, "shifts": [{"from": "free MoO2Cl2's O bonded to Mo", "eV": {"r²SCAN": -2.91, "RPBE": -2.89, "PBEsol": -2.59}, "initial-state_part_in_r²SCAN_eV": 0.01, "final-state_part_in_r²SCAN_eV": -2.92}], "in_r²SCAN": {"bader_charge_without_and_with_the_hole_e": [-1.16, -0.79], "species'_gain_of_bader_electrons_with_the_hole": 0.74, "correction_for_the_hole's_images_already_included_eV": 0.0}}, {"line": "O 1s", "atom": "O4", "which_is": "O in MoO2, bonded to Mo, and to 2 Mo of the surface", "atoms_like_it_with_itself": 1, "bond_lengths_ang": {"Mo": [1.93], "surface Mo": [2.06, 2.22]}, "height_over_the_clean_face's_outermost_heavy_atom_ang": 1.7, "binding_energy_eV": {"r²SCAN": 530.21, "RPBE": 530.3, "PBEsol": 530.51}, "shifts": [{"from": "free MoO2Cl2's O bonded to Mo", "eV": {"r²SCAN": -3.55, "RPBE": -3.51, "PBEsol": -3.22}, "initial-state_part_in_r²SCAN_eV": -0.5, "final-state_part_in_r²SCAN_eV": -3.05}], "in_r²SCAN": {"bader_charge_without_and_with_the_hole_e": [-1.1, -0.77], "species'_gain_of_bader_electrons_with_the_hole": 0.78, "correction_for_the_hole's_images_already_included_eV": 0.0}}, {"line": "Mo 3d5/2", "atom": "Mo5", "which_is": "surface Mo bonded to 10 Mo, and to Cl and Mo of the species", "atoms_like_it_with_itself": 1, "bond_lengths_ang": {"Mo": "2.59 to 3.22", "species Cl": [2.52], "species Mo": [3.26]}, "height_over_the_clean_face's_outermost_heavy_atom_ang": 0.1, "binding_energy_eV": {"r²SCAN": 227.85, "RPBE": 227.83, "PBEsol": 227.84}, "shifts": [{"from": "the substrate's own line", "eV": {"r²SCAN": -0.05, "RPBE": -0.07, "PBEsol": -0.06}, "initial-state_part_in_r²SCAN_eV": 0.07, "final-state_part_in_r²SCAN_eV": -0.12}], "in_r²SCAN": {"bader_charge_without_and_with_the_hole_e": [0.24, -0.2], "correction_for_the_hole's_images_already_included_eV": 0.0}}, {"line": "Mo 3d5/2", "atom": "Mo6", "which_is": "surface Mo bonded to 10 Mo, and to O and Mo of the species", "atoms_like_it_with_itself": 3, "bond_lengths_ang": {"Mo": "2.62 to 3.22", "species O": [2.06], "species Mo": [2.5]}, "height_over_the_clean_face's_outermost_heavy_atom_ang": 0.0, "binding_energy_eV": {"r²SCAN": 227.85, "RPBE": 227.84, "PBEsol": 227.83}, "shifts": [{"from": "the substrate's own line", "eV": {"r²SCAN": -0.05, "RPBE": -0.06, "PBEsol": -0.07}, "initial-state_part_in_r²SCAN_eV": -0.05, "final-state_part_in_r²SCAN_eV": 0.0}], "in_r²SCAN": {"bader_charge_without_and_with_the_hole_e": [0.31, -0.16], "range_of_the_like_atoms'_initial-state_shifts_from_this_one_eV": [-0.07, 0.0], "correction_for_the_hole's_images_already_included_eV": 0.0}}, {"line": "Mo 3d5/2", "atom": "Mo7", "which_is": "surface Mo bonded to 10 Mo, and to Cl of the species", "atoms_like_it_with_itself": 5, "bond_lengths_ang": {"Mo": "2.65 to 3.17", "species Cl": [2.57]}, "height_over_the_clean_face's_outermost_heavy_atom_ang": 0.0, "binding_energy_eV": {"r²SCAN": 227.73, "RPBE": 227.72, "PBEsol": 227.73}, "shifts": [{"from": "the substrate's own line", "eV": {"r²SCAN": -0.16, "RPBE": -0.18, "PBEsol": -0.17}, "initial-state_part_in_r²SCAN_eV": 0.0, "final-state_part_in_r²SCAN_eV": -0.16}], "in_r²SCAN": {"bader_charge_without_and_with_the_hole_e": [0.13, -0.3], "range_of_the_like_atoms'_initial-state_shifts_from_this_one_eV": [-0.07, 0.04], "correction_for_the_hole's_images_already_included_eV": 0.0}}, {"line": "Mo 3d5/2", "atom": "Mo8", "which_is": "surface Mo bonded to 10 Mo, and to O of the species", "atoms_like_it_with_itself": 2, "bond_lengths_ang": {"Mo": "2.62 to 3.21", "species O": [2.22]}, "height_over_the_clean_face's_outermost_heavy_atom_ang": 0.1, "binding_energy_eV": {"r²SCAN": 227.94, "RPBE": 227.9, "PBEsol": 227.91}, "shifts": [{"from": "the substrate's own line", "eV": {"r²SCAN": 0.04, "RPBE": 0.01, "PBEsol": 0.01}, "initial-state_part_in_r²SCAN_eV": 0.2, "final-state_part_in_r²SCAN_eV": -0.16}], "in_r²SCAN": {"bader_charge_without_and_with_the_hole_e": [0.24, -0.18], "range_of_the_like_atoms'_initial-state_shifts_from_this_one_eV": [0.0, 0.07], "correction_for_the_hole's_images_already_included_eV": 0.0}}], "agreement_of_the_functionals": {"shifts_whose_sign_they_agree_on": 5, "shifts_whose_sign_they_disagree_on": 0, "other_shifts_within_0.1_eV_of_zero_in_one_or_more": 4, "their_mean_span": "0.17 eV, or 9% of the shifts' mean size"}, "clean_face's_top_atoms'_binding_energies_in_r²SCAN_eV": ["Mo bonded to 10 Mo, 0.0 Å deep: 227.71", "Mo bonded to 14 Mo, 2.1 Å deep: 228.03"], "structure": {"about": "In Å, with z along the outward normal. The atoms with lines are numbered, and the rest of the species and the slab's nearest atoms follow.", "cell_ang": [[10.891, 0.0, 0.0], [-3.63, 10.268, 0.0], [0.0, 0.0, 19.0]], "atoms": ["Mo1 0.00 0.00 0.00", "Cl2 -4.56 -2.77 0.03", "O3 -0.36 -1.94 -0.47", "O4 1.43 1.29 -0.21", "Mo5 -2.33 1.44 -1.76", "Mo6 0.28 1.61 -1.89", "Mo7 -4.26 -1.07 -1.88", "Mo8 3.00 1.42 -1.76", "Cl -3.76 2.45 0.06", "Mo -1.56 -1.03 -1.90", "Mo -0.58 -3.64 -1.81", "Mo 1.26 -1.21 -1.86", "Mo -3.24 -3.70 -1.89", "Mo -6.08 -3.62 -1.85", "Mo -5.17 1.47 -1.85", "Mo -3.35 4.10 -1.87", "Mo -0.58 4.08 -1.93", "Mo 3.86 -1.06 -1.90", "Mo -5.13 -2.36 -4.02", "Mo 1.25 2.79 -4.07", "Mo -3.33 0.24 -4.03", "Mo 2.13 0.22 -4.02", "Mo -0.60 0.20 -4.04", "Mo -1.52 2.77 -4.03", "Mo 3.96 2.76 -4.02", "Mo 2.15 4.07 -1.95", "Mo -6.06 0.20 -4.04", "Mo -2.43 -2.39 -4.05", "Mo 4.79 4.08 -1.89", "Mo -4.22 2.76 -4.01", "Mo -8.67 -3.70 -1.93"]}, "run_times": ["the ground state of a slab in VASP, in PBEsol and then RPBE and then r²SCAN (69 atoms): 3,894 s on 16 vCPUs (AMD EPYC).", "a core hole of a slab in VASP, in PBEsol and then RPBE and then r²SCAN, 8 runs (69 atoms): 1,911 to 2,894 s each on 16 vCPUs (AMD EPYC, Intel Xeon)."]}